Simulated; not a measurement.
{"formula": "BiFeO3", "space_group": "R3c", "property": "the elastic constants, and the bulk, shear and Young's moduli, in a hybrid", "method": {"name": "small strains in a hybrid, starting from the crystal as relaxed in r²SCANh", "program": "dft", "run_in": "r²SCANh", "as_run": ["The DFT code strained the relaxed crystal in r²SCANh. Its stresses aren't corrected for its coarse k-mesh, since r²SCAN may not hold this insulator's state."], "by_quantity": ["bulk modulus: r²SCANh, Hill's mean"], "in_general": "The crystal is strained slightly along each independent direction, in the hybrid that relaxed it and its own magnetic order. Each cell's atoms are relaxed on a coarse k-mesh, and r²SCAN's change of stress on a fine one corrects for that, except in a magnetic or correlated insulator, or where a strain nearly closes r²SCAN's gap. The moduli are Hill's means at 0 K. The DFT code relaxes the crystal and each strained cell's atoms, and gives the stresses. Our own scripts combine them and fit the constants."}, "notes": ["The DFT code strained the relaxed crystal in r²SCANh. Its stresses aren't corrected for its coarse k-mesh, since r²SCAN may not hold this insulator's state."], "caution": "Some of these results are doubtful; see the notes after them.", "values": {"bulk_modulus_in_GPa": 107, "shear_modulus_in_GPa": 39, "Young's_modulus_in_GPa": 104}, "structure": {"cell": {"a": 5.568, "c": 13.874}, "sites": [["Bi", "6a", 0, 0, 0], ["Fe", "6a", 0, 0, 0.2202], ["O", "18b", 0.1129, 0.3518, 0.2835]], "relaxed_in": "r²SCANh", "starting_structure": "a measured one from the Crystallography Open Database"}, "notes_on_the_results": {"notes": ["Elastic constants in GPa (atoms relaxed under strains of about 1%, x along a and y in the plane of a and b): C₁₁ = 228, C₁₂ = 117, C₁₃ = 41.6, C₃₃ = 155, C₄₄ = 32.9, C₁₄ = 28.8.", "A polycrystal, by Hill's mean: bulk modulus 107 GPa, shear modulus 39.0 GPa, Young's modulus 104 GPa, Poisson's ratio 0.34. The crystal is so anisotropic that the mean is only a rough guide, since Reuss's and Voigt's bounds put the shear modulus between 26.3 and 51.7 GPa."]}, "run_times": {"this_calculation": ["r²SCANh relaxation in a fixed cell for the elastic constants, 5 runs (10 atoms, 50 k-points, spin-polarised): from 17 s (2 steps) to 85 s (5 steps) on 16 vCPUs, summing to 4.2 min."]}}